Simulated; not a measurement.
{"series": "on bare Rh(111): HY dissociates at a bond to H", "what_changes": "the molecule HY", "about": "These values are gathered from the members' own records, and the series may have further members that aren't given here. A pair of members is compared in the methods that have both. The methods disagree on it if two put it in opposite orders, each by more than any stated margin, and it's otherwise too close to tell if one is within that margin. Signs are counted likewise. A percentage is null where the mean size is within the margin. Agreement between methods doesn't show that they're right.", "quantities": [{"quantity": "the barrier from the lowest earlier minimum on the surface to the saddle, in eV", "methods_and_checks": ["Plane-wave PAW DFT on slabs in the DFT code, with no zero-point terms. A learned potential proposed the structures, r²SCAN+rVV10 converged them, and any other method is a single point on those. This sort of step missed our check against measurements. Against 10 barriers from the gas to the dissociation of H₂, CH₄ and NH₃ on elemental metals, derived from experiments, r²SCAN+rVV10 was off by 0.34 eV on average (55% of their mean size), and too low in 9. Of 24 differences over 0.3 eV between those cases, r²SCAN+rVV10 had the right sign in 24, and was off by 0.26 eV (35%) on average. Most of the references are for a rigid face, where ours relaxes. That of H₂ on Ru is on the way in from the gas, where ours is a later saddle. No precursor was checked. RPBE has no dispersion term, so can put a state that dispersion binds, as it does a large adsorbed molecule, far too high. The methods' agreement is therefore also counted without it."], "members": [{"member": "H₂", "note": "Its own record lists a doubt.", "r²SCAN+rVV10": 0.01, "rev-vdW-DF2": 0.02, "RPBE": 0.02}, {"member": "H₂O", "note": "Its own record lists a doubt.", "r²SCAN+rVV10": 0.98, "rev-vdW-DF2": 0.93, "RPBE": 1.01}, {"member": "NH₃", "note": "Its own record lists a doubt.", "r²SCAN+rVV10": 1.39, "rev-vdW-DF2": 1.37, "RPBE": 1.53}, {"member": "N₂H₄", "note": "Its own record lists a doubt.", "r²SCAN+rVV10": 0.89, "rev-vdW-DF2": 0.84, "RPBE": 0.88}], "agreement": {"margin": 0.03, "all methods but RPBE": {"on_each_member's_sign": {"agree": 3, "disagree": 0, "too_close_to_tell": 1}, "on_each_pair's_order": {"agree": 6, "disagree": 0}}, "all methods": {"on_each_member's_sign": {"agree": 3, "disagree": 0, "too_close_to_tell": 1}, "on_each_pair's_order": {"agree": 6, "disagree": 0}}, "rev-vdW-DF2 against r²SCAN+rVV10": {"on_each_member's_sign": {"agree": 3, "disagree": 0, "too_close_to_tell": 1}, "on_each_pair's_order": {"agree": 6, "disagree": 0}, "mean_difference": -0.0275, "mean_absolute_difference_as_percent_of_the_mean_size": 4.0, "mean_absolute_difference_in_changes_between_members_as_percent_of_their_mean_size": 5.0}, "RPBE against r²SCAN+rVV10": {"on_each_member's_sign": {"agree": 3, "disagree": 0, "too_close_to_tell": 1}, "on_each_pair's_order": {"agree": 6, "disagree": 0}, "mean_difference": 0.0425, "mean_absolute_difference_as_percent_of_the_mean_size": 5.8, "mean_absolute_difference_in_changes_between_members_as_percent_of_their_mean_size": 11.1}}}, {"quantity": "the largest rise on the whole way from the reactants to the products, any desorption included, in eV", "methods_and_checks": ["Plane-wave PAW DFT on slabs in the DFT code, with no zero-point terms. A learned potential proposed the structures, r²SCAN+rVV10 converged them, and any other method is a single point on those. This sort of step missed our check against measurements. Against 10 barriers from the gas to the dissociation of H₂, CH₄ and NH₃ on elemental metals, derived from experiments, r²SCAN+rVV10 was off by 0.34 eV on average (55% of their mean size), and too low in 9. Of 24 differences over 0.3 eV between those cases, r²SCAN+rVV10 had the right sign in 24, and was off by 0.26 eV (35%) on average. Most of the references are for a rigid face, where ours relaxes. That of H₂ on Ru is on the way in from the gas, where ours is a later saddle. No precursor was checked. RPBE has no dispersion term, so can put a state that dispersion binds, as it does a large adsorbed molecule, far too high. The methods' agreement is therefore also counted without it."], "members": [{"member": "H₂", "note": "Its own record lists a doubt.", "r²SCAN+rVV10": 0.01, "rev-vdW-DF2": 0.02, "RPBE": 0.02}, {"member": "H₂O", "note": "Its own record lists a doubt.", "r²SCAN+rVV10": 0.98, "rev-vdW-DF2": 0.93, "RPBE": 1.01}, {"member": "NH₃", "note": "Its own record lists a doubt.", "r²SCAN+rVV10": 1.39, "rev-vdW-DF2": 1.37, "RPBE": 1.53}, {"member": "N₂H₄", "note": "Its own record lists a doubt.", "r²SCAN+rVV10": 0.89, "rev-vdW-DF2": 0.84, "RPBE": 0.88}], "agreement": {"margin": 0.03, "all methods but RPBE": {"on_each_member's_sign": {"agree": 3, "disagree": 0, "too_close_to_tell": 1}, "on_each_pair's_order": {"agree": 6, "disagree": 0}}, "all methods": {"on_each_member's_sign": {"agree": 3, "disagree": 0, "too_close_to_tell": 1}, "on_each_pair's_order": {"agree": 6, "disagree": 0}}, "rev-vdW-DF2 against r²SCAN+rVV10": {"on_each_member's_sign": {"agree": 3, "disagree": 0, "too_close_to_tell": 1}, "on_each_pair's_order": {"agree": 6, "disagree": 0}, "mean_difference": -0.0275, "mean_absolute_difference_as_percent_of_the_mean_size": 4.0, "mean_absolute_difference_in_changes_between_members_as_percent_of_their_mean_size": 5.0}, "RPBE against r²SCAN+rVV10": {"on_each_member's_sign": {"agree": 3, "disagree": 0, "too_close_to_tell": 1}, "on_each_pair's_order": {"agree": 6, "disagree": 0}, "mean_difference": 0.0425, "mean_absolute_difference_as_percent_of_the_mean_size": 5.8, "mean_absolute_difference_in_changes_between_members_as_percent_of_their_mean_size": 11.1}}}, {"quantity": "the saddle's energy from the gas, in eV", "methods_and_checks": ["Plane-wave PAW DFT on slabs in the DFT code, with no zero-point terms. A learned potential proposed the structures, r²SCAN+rVV10 converged them, and any other method is a single point on those. This sort of step missed our check against measurements. Against 10 barriers from the gas to the dissociation of H₂, CH₄ and NH₃ on elemental metals, derived from experiments, r²SCAN+rVV10 was off by 0.34 eV on average (55% of their mean size), and too low in 9. Of 24 differences over 0.3 eV between those cases, r²SCAN+rVV10 had the right sign in 24, and was off by 0.26 eV (35%) on average. Most of the references are for a rigid face, where ours relaxes. That of H₂ on Ru is on the way in from the gas, where ours is a later saddle. No precursor was checked. RPBE has no dispersion term, so can put a state that dispersion binds, as it does a large adsorbed molecule, far too high. The methods' agreement is therefore also counted without it."], "members": [{"member": "H₂", "note": "Its own record lists a doubt.", "r²SCAN+rVV10": -0.63, "rev-vdW-DF2": -0.44, "RPBE": -0.19}, {"member": "H₂O", "note": "Its own record lists a doubt.", "r²SCAN+rVV10": 0.35, "rev-vdW-DF2": 0.43, "RPBE": 0.95}, {"member": "NH₃", "note": "Its own record lists a doubt.", "r²SCAN+rVV10": 0.15, "rev-vdW-DF2": 0.24, "RPBE": 0.95}, {"member": "N₂H₄", "note": "Its own record lists a doubt.", "r²SCAN+rVV10": -0.84, "rev-vdW-DF2": -0.71, "RPBE": 0.31}], "agreement": {"margin": 0.03, "all methods but RPBE": {"on_each_member's_sign": {"agree": 4, "disagree": 0}, "on_each_pair's_order": {"agree": 6, "disagree": 0}}, "all methods": {"on_each_member's_sign": {"agree": 3, "disagree": 1}, "on_each_pair's_order": {"agree": 4, "disagree": 1, "too_close_to_tell": 1}}, "rev-vdW-DF2 against r²SCAN+rVV10": {"on_each_member's_sign": {"agree": 4, "disagree": 0}, "on_each_pair's_order": {"agree": 6, "disagree": 0}, "mean_difference": 0.122, "mean_absolute_difference_as_percent_of_the_mean_size": 24.9, "mean_absolute_difference_in_changes_between_members_as_percent_of_their_mean_size": 8.5}, "RPBE against r²SCAN+rVV10": {"on_each_member's_sign": {"agree": 3, "disagree": 1}, "on_each_pair's_order": {"agree": 4, "disagree": 1, "too_close_to_tell": 1}, "mean_difference": 0.747, "mean_absolute_difference_as_percent_of_the_mean_size": 151.8, "mean_absolute_difference_in_changes_between_members_as_percent_of_their_mean_size": 53.6}}}, {"quantity": "the adsorption energy, in eV", "methods_and_checks": ["Plane-wave PAW DFT on slabs in the DFT code, with no zero-point terms. A learned potential proposed the structures, r²SCAN+rVV10 converged them, and any other method is a single point on those. This sort of step missed our check against measurements. Against 10 barriers from the gas to the dissociation of H₂, CH₄ and NH₃ on elemental metals, derived from experiments, r²SCAN+rVV10 was off by 0.34 eV on average (55% of their mean size), and too low in 9. Of 24 differences over 0.3 eV between those cases, r²SCAN+rVV10 had the right sign in 24, and was off by 0.26 eV (35%) on average. Most of the references are for a rigid face, where ours relaxes. That of H₂ on Ru is on the way in from the gas, where ours is a later saddle. No precursor was checked. RPBE has no dispersion term, so can put a state that dispersion binds, as it does a large adsorbed molecule, far too high. The methods' agreement is therefore also counted without it."], "members": [{"member": "H₂", "note": "Its own record lists a doubt.", "r²SCAN+rVV10": -0.64, "rev-vdW-DF2": -0.45, "RPBE": -0.21}, {"member": "H₂O", "note": "Its own record lists a doubt.", "r²SCAN+rVV10": -0.63, "rev-vdW-DF2": -0.5, "RPBE": -0.06}, {"member": "NH₃", "note": "Its own record lists a doubt.", "r²SCAN+rVV10": -1.24, "rev-vdW-DF2": -1.13, "RPBE": -0.58}, {"member": "N₂H₄", "note": "Its own record lists a doubt.", "r²SCAN+rVV10": -1.72, "rev-vdW-DF2": -1.55, "RPBE": -0.58}], "agreement": {"margin": 0.03, "all methods but RPBE": {"on_each_member's_sign": {"agree": 4, "disagree": 0}, "on_each_pair's_order": {"agree": 5, "disagree": 0, "too_close_to_tell": 1}}, "all methods": {"on_each_member's_sign": {"agree": 4, "disagree": 0}, "on_each_pair's_order": {"agree": 4, "disagree": 1, "too_close_to_tell": 1}}, "rev-vdW-DF2 against r²SCAN+rVV10": {"on_each_member's_sign": {"agree": 4, "disagree": 0}, "on_each_pair's_order": {"agree": 5, "disagree": 0, "too_close_to_tell": 1}, "mean_difference": 0.15, "mean_absolute_difference_as_percent_of_the_mean_size": 14.2, "mean_absolute_difference_in_changes_between_members_as_percent_of_their_mean_size": 7.2}, "RPBE against r²SCAN+rVV10": {"on_each_member's_sign": {"agree": 4, "disagree": 0}, "on_each_pair's_order": {"agree": 4, "disagree": 0, "too_close_to_tell": 2}, "mean_difference": 0.7, "mean_absolute_difference_as_percent_of_the_mean_size": 66.2, "mean_absolute_difference_in_changes_between_members_as_percent_of_their_mean_size": 57.4}}}, {"quantity": "the reaction energy, in eV", "methods_and_checks": ["Plane-wave PAW DFT on slabs in the DFT code, with no zero-point terms. A learned potential proposed the structures, r²SCAN+rVV10 converged them, and any other method is a single point on those. This sort of step missed our check against measurements. Against 10 barriers from the gas to the dissociation of H₂, CH₄ and NH₃ on elemental metals, derived from experiments, r²SCAN+rVV10 was off by 0.34 eV on average (55% of their mean size), and too low in 9. Of 24 differences over 0.3 eV between those cases, r²SCAN+rVV10 had the right sign in 24, and was off by 0.26 eV (35%) on average. Most of the references are for a rigid face, where ours relaxes. That of H₂ on Ru is on the way in from the gas, where ours is a later saddle. No precursor was checked. RPBE has no dispersion term, so can put a state that dispersion binds, as it does a large adsorbed molecule, far too high. The methods' agreement is therefore also counted without it."], "members": [{"member": "H₂", "note": "Its own record lists a doubt.", "r²SCAN+rVV10": -1.24, "rev-vdW-DF2": -1.01, "RPBE": -0.69}, {"member": "H₂O", "note": "Its own record lists a doubt. In RPBE another of its products lies lower.", "r²SCAN+rVV10": -0.77, "rev-vdW-DF2": -0.51, "RPBE": 0.2}, {"member": "NH₃", "note": "Its own record lists a doubt.", "r²SCAN+rVV10": -1.14, "rev-vdW-DF2": -0.96, "RPBE": -0.23}, {"member": "N₂H₄", "note": "Its own record lists a doubt.", "r²SCAN+rVV10": -2.19, "rev-vdW-DF2": -1.94, "RPBE": -0.83}], "agreement": {"margin": 0.03, "all methods but RPBE": {"on_each_member's_sign": {"agree": 4, "disagree": 0}, "on_each_pair's_order": {"agree": 6, "disagree": 0}}, "all methods": {"on_each_member's_sign": {"agree": 3, "disagree": 1}, "on_each_pair's_order": {"agree": 6, "disagree": 0}}, "rev-vdW-DF2 against r²SCAN+rVV10": {"on_each_member's_sign": {"agree": 4, "disagree": 0}, "on_each_pair's_order": {"agree": 6, "disagree": 0}, "mean_difference": 0.23, "mean_absolute_difference_as_percent_of_the_mean_size": 17.2, "mean_absolute_difference_in_changes_between_members_as_percent_of_their_mean_size": 6.0}, "RPBE against r²SCAN+rVV10": {"on_each_member's_sign": {"agree": 3, "disagree": 1}, "on_each_pair's_order": {"agree": 6, "disagree": 0}, "mean_difference": 0.948, "mean_absolute_difference_as_percent_of_the_mean_size": 71.0, "mean_absolute_difference_in_changes_between_members_as_percent_of_their_mean_size": 57.1}}}]}